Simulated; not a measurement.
{"formula": "Ag2In2TeS3", "space_group": "C2", "property": "surface energy and band edges", "of": {"face": "(1 1 -1)", "terminations": ["AgInTeS, with InS at 2.00 Å beneath it as cut", "Ag, with S at 0.18 Å beneath it as cut"]}, "method": {"name": "r²SCAN+rVV10 on a slab", "program": "dft"}, "notes": ["The cut breaks 4.0 Ag–S (2.54 to 2.55 Å), 2.0 In–S (2.49 Å) and 2.0 In–Te (2.75 Å) bonds per nm², for the two new faces together.", "The slab's two sides differ, so its energy and stress are their means, and any pair of numbers is in the order of the terminations.", "The slab is bare and stoichiometric. A learned potential (PET-OMat) chose its cut.", "The values leave out spin–orbit coupling.", "The remaining notes are on the crystal's structure and ground state.", "r²SCAN+rVV10 puts Cu's and Ag's filled d levels too high, so such a compound's gap is typically 0.6 to 1.1 eV too narrow, and can close."], "caution": "Some of these results are doubtful; see the notes after them.", "values": {"mean_surface_energy_J_per_m2": null, "ionisation_energy_eV": null, "electron_affinity_eV": null}, "structure": {"cell": {"a": 13.012, "b": 5.93, "c": 6.091, "beta": 116.75}, "sites": [["Ag", "4c", 0.1423, 0, 0.8636], ["In", "4c", 0.1276, 0.4635, 0.3885], ["Te", "2a", 0, 0.7439, 0], ["S", "2b", 0, 0.2295, 0.5], ["S", "4c", 0.2488, 0.2185, 0.2667]], "relaxed_in": "r²SCAN+rVV10", "starting_structure": "a calculated one, made by putting other elements into a structure from the Materials Project or the Crystallography Open Database and relaxing it with the learned potential PET-OMat", "slab": {"atoms": 40, "thickness_A": 21.2, "surface_cell": {"a": 7.15, "b": 7.25, "gamma": 107.6}}}, "ground_state": {"method": "r²SCAN+rVV10", "program": "dft", "energy_above_hull_meV_per_atom": 43, "magnetic_order": "none"}, "notes_on_the_results": {"notes": ["As cut, the slab has an electric field inside, from a polar cut or from charge that passes between its sides, and it wasn't relaxed. Another termination of this face needn't have one. Such a field tilts a slab's levels, and makes its energy depend on its thickness. So its figures are unreliable, and none is given as a value."], "on_the_method": {"known_error": "None applies, since it gives no value."}}, "run_times": {"this_property": ["The learned potential PET-OMat, first guess at the structure, which DFT may not use (8 atoms): 15 s on 4 vCPUs (Intel Xeon).", "The learned potential PET-OMat, screening and relaxations of candidate slabs, 4 runs (at most 128 atoms): from 37 s (1 face) to 6.4 min (15 faces) on 16 vCPUs, summing to 9.0 min.", "r²SCAN+rVV10 single point, 10 runs (cell with vacuum): from 8 s (24 atoms, 9 k-points) to 55 s (32 atoms, 20 k-points) on 16 vCPUs, summing to 5.0 min.", "r²SCAN+rVV10 single point, 6 runs: from 13 s (8 atoms, 140 k-points) to 2.3 min (24 atoms, 20 k-points, cell with vacuum) on 4 vCPUs, summing to 4.9 min.", "r²SCAN+rVV10 relaxation in a fixed cell (24 atoms, 16 k-points, cell with vacuum, 6 steps): 1.9 min on 4 vCPUs (Intel Xeon Platinum 8488C).", "r²SCAN+rVV10 relaxation in a fixed cell, 2 runs (32 atoms, 16 k-points, cell with vacuum, 6 steps): 40 to 75 s each on 16 vCPUs.", "r²SCAN+rVV10 relaxation in a fixed cell (24 atoms, 16 k-points, cell with vacuum, 6 steps): 5 s on one H100 GPU.", "r²SCAN+rVV10 single point with band energies, 2 runs (32 atoms, 20 k-points, bands at 29 k-points, cell with vacuum): 48 to 83 s each on 16 vCPUs.", "r²SCAN+rVV10 single point with band energies, 2 runs (8 atoms, bands at 1 k-point): 8 s (75 k-points) and 11 s (5×5×5 k-mesh) on 4 vCPUs (AMD EPYC).", "HSE06 single point with band energies (8 atoms, 75 k-points, bands at 2 k-points): 16 s on 16 vCPUs (AMD EPYC).", "HSE06 single point, 2 runs (24 atoms, 9 k-points, cell with vacuum): 52 to 53 s each on 16 vCPUs (AMD EPYC).", "Together these used 5.8 vCPU-hours and 5 s of an H100.", "These runs were for 6 cuts of its faces together."]}}